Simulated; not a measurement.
{"formula": "Cu", "space_group": "Fm-3m", "property": "relaxed structure and ground state", "method": {"name": "revPBE", "program": "dft", "in_general": "The crystal is relaxed with density functional theory in a plane-wave PAW code, using revPBE, a GGA functional, with spin. DFT starts from a learned potential's guess (PET-MAD or PET-OMat) where that lies near the starting structure, and from the starting structure too where the guess goes far. A few collinear magnetic orders are tried wherever a moment survives, and the relaxation keeps the starting symmetry unless such an order lowers it. All this is at 0 K, for perfectly ordered crystals, without zero-point energy, spin–orbit coupling, a Hubbard U or long-range dispersion forces."}, "values": {"volume_Å3_per_atom": 12.26, "density_g_per_cm3": 8.61, "formation_energy_eV_per_atom": 0.0, "band_gap_eV": 0.0, "magnetic_order": "none"}, "structure": {"cell": {"a": 3.66}, "sites": [["Cu", "4a", 0, 0, 0]], "relaxed_in": "revPBE", "starting_structure": "a measured one from the Crystallography Open Database", "before_relaxation": {"space_group": "Fm-3m", "cell": {"a": 3.613}, "sites": [["Cu", "4a", 0, 0, 0]]}}, "measured": ["Measured at 293 K: a = 3.613 Å (Suh et al., Journal of Materials Science, 1988; COD 9013014). The relaxed volume is 4.0% larger."], "notes_on_the_results": {"notes": ["Relaxed Cu: space group Fm-3m, 1 atom in the primitive cell, 12.26 Å³ per atom, 8.61 g/cm³", "Neighbours: Cu has 12 Cu at 2.59 Å [cuboctahedron].", "Formation energy: 0.000 eV per atom, from fcc Cu (space group Fm-3m).", "Magnetism: no moments. No lower state came from starting with parallel spins.", "Band gap (revPBE): none, so it is a metal. The density of states at the Fermi level, averaged over about 0.1 eV, is 0.31 per eV per atom."]}, "run_times": {"this_calculation": ["revPBE single point, 3 runs (1 atom): from 1 s (9×9×9 k-mesh, spin-polarised) to 1 s (16×16×16 k-mesh, light settings) on 4 vCPUs (AMD EPYC), summing to 3 s.", "revPBE relaxation, 2 runs (1 atom): 3 s (20×20×20 k-mesh, 6 steps) and 5 s (26×26×26 k-mesh, 4 steps) on 4 vCPUs (AMD EPYC).", "revPBE single point with band energies (1 atom, 15×15×15 k-mesh, bands at 467 k-points): 1 s on 4 vCPUs (AMD EPYC).", "Together these used 48 vCPU-seconds."]}}